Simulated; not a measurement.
{"material": "amorphous Co₇₁B₁₅Hf₁₄", "nominal_atomic_percent": {"B": 15.0, "Co": 71.0, "Hf": 14.0}, "how_its_cells_were_made": "The learned potential PET-OMat-S 1.0 cooled 4 melts of about 100 atoms (starting temperature 3800 to 4200 K) at 100 to 110 K/ps, with its pressure corrected to DFT's, to 45% of their starting temperature, and then to 300 K in a few ps. VASP, in r²SCAN at one k-point, with collinear spin from a ferromagnetic start, then relaxed each glass's atoms and volume at 0 K. So fast a quench leaves more disorder than a real glass has, and the composition may really crystallise or unmix.", "cell": "Number 3 of 4. One cell's values scatter about the glass's.", "atoms_in_the_cell": {"B": 15, "Co": 71, "Hf": 14}, "structure": {"method": "A learned potential's quench, relaxed in r²SCAN by VASP.", "cubic_cell_side_angstrom": 10.433, "positions_angstrom": {"B": [[9.64, 3.76, 5.18], [0.8, 3.6, 7.46], [1.34, 1.67, 4.15], [0.97, 8.98, 0.47], [9.66, 9.14, 9.27], [1.4, 0.98, 9.29], [1.74, 4.46, 2.32], [3.64, 6.29, 0.57], [8.83, 0.08, 1.74], [8.24, 9.73, 8.36], [9.21, 6.86, 6.92], [3.19, 9.04, 9.26], [4.49, 7.41, 1.8], [7.25, 5.04, 4.32], [1.72, 9.85, 1.87]], "Co": [[0.14, 8.82, 2.35], [7.48, 4.21, 0.61], [2.71, 2.87, 7.5], [1.31, 9.91, 4.67], [7.4, 5.69, 2.45], [4.12, 6.55, 7.43], [2.58, 10.41, 0.19], [0.92, 6.53, 2.52], [9.67, 1.8, 4.81], [4.72, 4.15, 7.43], [2.33, 5.2, 6.87], [0.5, 7.01, 7.95], [1.53, 5.21, 4.33], [0.09, 7.25, 10.35], [6.69, 8.95, 9.63], [9.35, 2.84, 7.1], [7.27, 1.27, 8.18], [6.79, 9.18, 7.13], [9.8, 8.97, 6.96], [5.88, 5.33, 5.82], [2.96, 1.38, 5.4], [5.46, 6.54, 3.53], [9.36, 5.34, 3.97], [7.93, 1.05, 3.35], [0.07, 0.72, 2.86], [0.28, 3.3, 3.27], [3.78, 5.07, 9.35], [5.09, 7.75, 5.75], [4.95, 0.17, 9.84], [4.05, 3.44, 5.36], [6.51, 10.18, 1.54], [4.62, 7.88, 10.18], [1.12, 9.33, 8.92], [8.21, 3.45, 3.09], [5.64, 8.81, 3.53], [4.15, 9.84, 5.56], [7.96, 6.53, 0.22], [6.83, 2.03, 1.46], [5.49, 5.66, 0.88], [9.05, 7.14, 2.39], [2.85, 3.09, 3.39], [2.49, 7.07, 9.18], [6.93, 3.66, 7.79], [4.29, 9.57, 1.64], [8.51, 0.51, 6.41], [9.23, 2.15, 1.35], [6.48, 7.83, 1.45], [4.77, 8.81, 7.98], [8.45, 2.69, 9.59], [10.41, 0.23, 0.38], [3.34, 5.77, 2.59], [4.29, 1.64, 1.34], [3.61, 3.94, 1.03], [7.86, 0.53, 10.32], [3.19, 2.21, 9.59], [0.34, 2.72, 9.25], [3.02, 0.27, 8.15], [8.52, 7.68, 8.6], [9.65, 0.69, 8.63], [0.06, 5.21, 6.37], [3.7, 5.8, 5.02], [1.3, 4.84, 9.02], [9.43, 9.81, 4.62], [8.18, 5.15, 6.23], [6.8, 10.13, 5.09], [7.97, 9.08, 3.05], [1.84, 5.53, 0.6], [1.24, 3.21, 5.56], [2.45, 7.91, 1.15], [8.67, 8.78, 0.64], [2.69, 0.64, 2.96]], "Hf": [[5.58, 3.06, 9.87], [2.99, 8.25, 3.64], [1.55, 2.26, 1.18], [9.18, 5.05, 8.68], [5.0, 1.35, 7.11], [2.36, 8.44, 6.8], [0.15, 7.45, 4.89], [5.44, 3.95, 2.94], [7.22, 2.79, 5.42], [6.31, 6.23, 8.62], [5.09, 1.01, 3.73], [7.57, 7.44, 5.15], [0.87, 0.92, 6.8], [9.89, 4.74, 1.26]]}}, "density": {"method": "The volume that VASP's r²SCAN gave after the learned potential's quench.", "known_error": "Against 31 measured amorphous metals it was 3% high on average, and its root-mean-square error in a change was 9%.", "g_per_cm3": 10.0}}